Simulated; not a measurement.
{"formula": "C4H8N2O2S", "space_group": "P-1", "property": "Bader charges", "method": {"name": "r²SCAN+rVV10, with Bader's analysis of the density", "program": "our DFT code", "known_error": "In our tests on over 100 crystals, our DFT code's and VASP's mean charges of an element differed by 0.01 e in the median, and by about 0.3 e at most, in perchlorates, where our DFT code's match a calculation with all the electrons."}, "notes": ["Sites are numbered by element in the order of the structure's list, and are given only where an element's atoms differ by 0.05 e or more.", "A Bader charge is not an oxidation state: in a salt it's usually smaller, and in an alloy it also counts how the atoms share the space.", "Our own script averages the atoms' charges, and gives any maximum of the density on a bond between two like atoms of a non-metal or metalloid to those atoms.", "The remaining notes are on the crystal's structure and ground state.", "In a crystal of molecules, the gap in r²SCAN+rVV10 was typically 35 to 45% narrower than by G₀W₀ in our tests."], "values": {"mean_charges_e": {"C": 0.26, "H": 0.14, "O": -0.59, "N": -0.58, "S": 0.16}, "charges_of_unlike_sites_e": {"C1": -0.17, "C2": 0.32, "C3": 0.44, "C4": 0.46, "H1": 0.08, "H2": 0.1, "H3": 0.07, "H4": 0.09, "H5": 0.52, "H6": 0.11, "H7": 0.07, "H8": 0.07, "O1": -0.62, "O2": -0.56, "N1": -1.3, "N2": 0.14}, "mean_basin_volumes_Å3": {"C": 9.3, "H": 5.4, "O": 15.2, "N": 9.8, "S": 24.9}}, "structure": {"cell": {"a": 5.666, "b": 6.828, "c": 8.629, "alpha": 104.63, "beta": 89.87, "gamma": 105.62}, "sites": [["C", "2i", 0.0023, 0.0021, 0.242], ["C", "2i", 0.2615, 0.6082, 0.3803], ["C", "2i", 0.4402, 0.225, 0.9741], ["C", "2i", 0.4812, 0.2535, 0.8201], ["H", "2i", 0.0636, 0.9083, 0.1363], ["H", "2i", 0.0567, 0.8689, 0.783], ["H", "2i", 0.0661, 0.532, 0.3789], ["H", "2i", 0.154, 0.0652, 0.334], ["H", "2i", 0.165, 0.5842, 0.1366], ["H", "2i", 0.2596, 0.1607, 1.0087], ["H", "2i", 0.3116, 0.7554, 0.4755], ["H", "2i", 0.366, 0.5042, 0.4037], ["O", "2i", 0.1572, 0.6438, 0.9314], ["O", "2i", 0.4355, 0.7377, 0.7687], ["N", "2i", 0.3052, 0.6464, 0.2238], ["N", "2i", 0.3798, 0.7164, 0.9049], ["S", "2i", 0.2386, 0.1609, 0.6726]], "relaxed_in": "r²SCAN+rVV10", "starting_structure": "a measured one from the Crystallography Open Database"}, "ground_state": {"method": "r²SCAN+rVV10", "program": "our DFT code", "energy_above_hull_meV_per_atom": 367, "magnetic_order": "none"}, "notes_on_the_results": {"notes": ["The remaining notes are on the crystal's structure and ground state.", "Its volume ends 5% smaller than in the measured structure from which it began. The calculation leaves out thermal and zero-point expansion."]}, "run_times": {"this_property": ["Our DFT code, r²SCAN+rVV10 single point with Bader charges (34 atoms, 140 k-points): 18 s on 16 vCPUs (AMD EPYC)."]}}